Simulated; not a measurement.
{"formula": "Mg2Zn2In", "space_group": "Cmmm", "property": "Bader charges", "method": {"name": "r²SCAN, with Bader's analysis of the density", "program": "our DFT code", "known_error": "In our tests on over 100 crystals, our DFT code's and VASP's mean charges of an element differed by 0.01 e in the median, and by about 0.3 e at most, in perchlorates, where our DFT code's match a calculation with all the electrons."}, "notes": ["A Bader charge is not an oxidation state: in a salt it's usually smaller, and in an alloy it also counts how the atoms share the space.", "Our own script averages the atoms' charges, and gives any maximum of the density on a bond between two like atoms of a non-metal or metalloid to those atoms.", "Electrons between the atoms, as in an electride, count as an atom's unless the density has a maximum there."], "values": {"mean_charges_e": {"Mg": 1.52, "Zn": -0.92, "In": -1.21}, "mean_basin_volumes_Å3": {"Mg": 7.1, "Zn": 23.3, "In": 34.5}}, "structure": {"cell": {"a": 4.343, "b": 13.723, "c": 3.2}, "sites": [["Mg", "4i", 0, 0.1217, 0], ["Zn", "4j", 0, 0.2962, 0.5], ["In", "2c", 0.5, 0, 0.5]], "relaxed_in": "r²SCAN", "starting_structure": "a calculated one from the Alexandria database"}, "ground_state": {"method": "r²SCAN", "program": "our DFT code", "energy_above_hull_meV_per_atom": 56, "magnetic_order": "none"}, "run_times": {"this_property": ["Our DFT code, r²SCAN single point with Bader charges (5 atoms, 972 k-points): 15 s on 4 vCPUs (AMD EPYC)."]}}